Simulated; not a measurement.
{"material": "NiAl(110) on Ni₂Si(210) (Co₂Si structure)", "family": "metal films on silicides and a germanide", "design": {"metal": "NiAl(110)", "substrate": "Ni2Si(210)"}, "interface": "NiAl(110) on Ni₂Si(210) (Co₂Si structure)", "metal_structure": "caesium chloride", "model": "A clean film on a clean face, at 0 K. It is strained to a common cell with at least six of its atoms to a layer, and never to a smaller one or a multiple of that, even where the two lattices match, so it usually meets the face at many different sites. The work of adhesion is the work to part them, or twice the metal's surface energy if that is less. The contact angle follows from it by the Young–Dupré equation.", "method": "r²SCAN+rVV10 with PAW at 450 eV, in the DFT code. The learned potential PET-MAD searched for the face's reconstruction and the film's placing, and DFT relaxed the lowest that it found, with the ceramic's lower half held and the film's outer layers rigid. There is no dipole correction. Each material's crystal and surface energy, and an insulator's band edges, were calculated once beforehand, and aren't among this design's timed runs.", "check_against_measurements": {"summary": "No measurement of wetting was found for these crystals, so the values are unchecked. On insulating oxides and halides, the same method's changes were 0.73 J/m² off, against 0.84 for predicting none.", "properties": {}}, "warnings": ["The film is perfectly ordered, and none of its elements is let gather at a face. Its contact angle is only formal."], "work_of_adhesion_J_per_m2": 3.4, "work_to_part_J_per_m2": 3.4, "work_to_part_before_sides_relax_J_per_m2": 3.74, "work_to_part_by_PET_MAD_J_per_m2": 2.82, "contact_angle_degrees": 45, "metal_surface_energy_J_per_m2": 2.0, "ceramic_surface_energy_mean_of_both_faces_J_per_m2": 2.19, "first_layer_above_highest_ceramic_atom_angstrom": 1.91, "first_layer_to_nearest_ceramic_atom": {"Al–Si": {"least_angstrom": 2.53, "mean_angstrom": 2.69}, "Al–Ni": {"least_angstrom": 2.3, "mean_angstrom": 2.42}, "Ni–Si": {"least_angstrom": 2.28, "mean_angstrom": 2.69}, "Ni–Ni": {"least_angstrom": 2.34, "mean_angstrom": 2.55}}, "in_the_top_angstrom_of_a_cell_of_the_bare_face": "4 Si and 8 Ni", "area_angstrom2": 124.1, "film_principal_strains": [0.0442, -0.0641], "angle_as_laid_between_film_shortest_in_plane_bond_and_face_shortest_repeat_degrees": 9.0, "k_mesh": [3, 2, 1], "crystals": ["Ni₂Si is indexed in Pnma, with a = 4.908 Å, b = 3.693 Å, c = 6.997 Å, as DFT relaxed it. It started from the Crystallography Open Database's entry 2310985, which PET-MAD relaxed first.", "NiAl is indexed in Pm-3m, with a = 2.857 Å, as DFT relaxed it. It started from the Crystallography Open Database's entry 9008802, which PET-MAD relaxed first."], "structure_relaxed_by_PET_MAD": {"cell_angstrom": [[-8.869, 0.0, 0.0], [0.0, -13.993, 0.0], [0.0, 0.0, 27.831]], "elements": ["Si", "Si", "Si", "Si", "Ni", "Ni", "Ni", "Ni", "Ni", "Ni", "Ni", "Ni", "Ni", "Ni", "Ni", "Ni", "Ni", "Ni", "Ni", "Ni", "Si", "Si", "Si", "Si", "Si", "Si", "Si", "Si", "Ni", "Ni", "Ni", "Ni", "Ni", "Ni", "Ni", "Ni", "Ni", "Ni", "Ni", "Ni", "Ni", "Ni", "Ni", "Ni", "Si", "Si", "Si", "Si", "Si", "Si", "Si", "Si", "Ni", "Ni", "Ni", "Ni", "Ni", "Ni", "Ni", "Ni", "Ni", "Ni", "Ni", "Ni", "Ni", "Ni", "Ni", "Ni", "Si", "Si", "Si", "Si", "Si", "Si", "Si", "Si", "Ni", "Ni", "Ni", "Ni", "Ni", "Ni", "Ni", "Ni", "Ni", "Ni", "Ni", "Ni", "Ni", "Ni", "Ni", "Ni", "Si", "Si", "Si", "Si", "Si", "Si", "Si", "Si", "Ni", "Ni", "Ni", "Ni", "Ni", "Ni", "Ni", "Ni", "Ni", "Ni", "Ni", "Ni", "Ni", "Ni", "Ni", "Ni", "Si", "Si", "Si", "Si", "Al", "Al", "Al", "Al", "Al", "Al", "Al", "Al", "Al", "Al", "Al", "Ni", "Ni", "Ni", "Ni", "Ni", "Ni", "Ni", "Ni", "Ni", "Ni", "Ni", "Al", "Al", "Al", "Al", "Al", "Al", "Al", "Al", "Al", "Al", "Al", "Ni", "Ni", "Ni", "Ni", "Ni", "Ni", "Ni", "Ni", "Ni", "Ni", "Ni", "Al", "Al", "Al", "Al", "Al", "Al", "Al", "Al", "Al", "Al", "Al", "Ni", "Ni", "Ni", "Ni", "Ni", "Ni", "Ni", "Ni", "Ni", "Ni", "Ni", "Al", "Al", "Al", "Al", "Al", "Al", "Al", "Al", "Al", "Al", "Al", "Ni", "Ni", "Ni", "Ni", "Ni", "Ni", "Ni", "Ni", "Ni", "Ni", "Ni"], "positions_angstrom": [[-1.596, -2.66, 5.5], [-1.596, -9.656, 5.5], [-6.028, -0.834, 5.505], [-6.028, -7.83, 5.505], [-3.772, -1.402, 5.677], [-3.772, -8.399, 5.677], [-8.207, -2.094, 5.678], [-8.207, -9.091, 5.678], [-5.788, -3.06, 5.796], [-5.788, -10.057, 5.796], [-1.353, -0.432, 5.795], [-1.353, -7.429, 5.795], [-3.391, -3.896, 6.119], [-3.391, -10.893, 6.119], [-7.825, -6.596, 6.119], [-7.825, -13.593, 6.119], [-5.504, -5.605, 6.186], [-5.504, -12.601, 6.186], [-1.068, -4.884, 6.185], [-1.068, -11.881, 6.185], [-3.207, -6.155, 6.126], [-3.207, -13.152, 6.126], [-7.64, -4.338, 6.125], [-7.64, -11.335, 6.125], [-4.586, -2.676, 7.607], [-4.586, -9.673, 7.607], [-0.152, -0.822, 7.606], [-0.152, -7.818, 7.606], [-2.364, -2.039, 7.647], [-2.364, -9.035, 7.647], [-6.799, -1.458, 7.648], [-6.799, -8.455, 7.648], [-0.03, -3.11, 7.784], [-0.03, -10.106, 7.784], [-4.464, -0.388, 7.783], [-4.464, -7.385, 7.783], [-6.468, -3.942, 8.124], [-6.468, -10.939, 8.124], [-2.033, -6.552, 8.124], [-2.033, -13.548, 8.124], [-8.604, -5.551, 8.273], [-8.604, -12.548, 8.273], [-4.169, -4.944, 8.274], [-4.169, -11.94, 8.274], [-6.369, -6.212, 8.234], [-6.369, -13.209, 8.234], [-1.935, -4.281, 8.233], [-1.935, -11.278, 8.233], [-7.666, -2.701, 9.642], [-7.666, -9.698, 9.642], [-3.232, -0.797, 9.642], [-3.232, -7.794, 9.642], [-5.446, -2.051, 9.647], [-5.446, -9.048, 9.647], [-1.012, -1.447, 9.647], [-1.012, -8.444, 9.647], [-3.131, -3.079, 9.795], [-3.131, -10.076, 9.795], [-7.565, -0.419, 9.795], [-7.565, -7.416, 9.795], [-0.703, -3.894, 10.176], [-0.685, -10.909, 10.145], [-5.123, -6.588, 10.143], [-5.136, -13.591, 10.174], [-2.831, -5.522, 10.29], [-2.845, -12.538, 10.301], [-7.279, -4.948, 10.282], [-7.268, -11.961, 10.305], [-0.618, -6.204, 10.256], [-0.63, -13.219, 10.261], [-5.058, -4.268, 10.274], [-5.057, -11.282, 10.264], [-6.319, -0.788, 11.797], [-6.296, -7.788, 11.762], [-1.886, -2.722, 11.812], [-1.853, -9.713, 11.734], [-4.101, -1.5, 11.706], [-4.085, -8.506, 11.662], [-8.541, -2.002, 11.715], [-8.516, -8.998, 11.691], [-6.228, -3.048, 11.887], [-6.206, -10.062, 11.847], [-1.805, -0.445, 11.856], [-1.798, -7.434, 11.802], [-3.801, -3.917, 12.219], [-3.773, -10.916, 12.16], [-8.212, -6.562, 12.162], [-8.23, -13.567, 12.175], [-1.466, -4.998, 12.287], [-1.452, -11.975, 12.242], [-5.908, -5.505, 12.204], [-5.908, -12.514, 12.294], [-3.724, -6.258, 12.273], [-3.732, -13.26, 12.336], [-8.188, -4.223, 12.297], [-8.144, -11.219, 12.33], [-0.569, -0.713, 13.825], [-0.568, -7.767, 13.748], [-5.01, -2.818, 13.924], [-4.984, -9.808, 13.877], [-7.244, -1.626, 13.912], [-7.164, -8.556, 13.831], [-2.802, -1.95, 13.907], [-2.748, -8.944, 13.774], [-0.482, -3.053, 13.994], [-0.422, -9.97, 13.956], [-4.913, -0.511, 13.964], [-4.83, -7.561, 13.876], [-6.926, -4.122, 14.164], [-6.878, -11.013, 14.204], [-2.461, -6.531, 14.154], [-2.41, -13.438, 14.178], [-4.614, -5.151, 14.232], [-4.54, -12.031, 14.259], [-0.114, -5.589, 14.305], [-0.118, -12.383, 14.274], [-2.454, -4.232, 14.203], [-2.404, -11.164, 14.159], [-6.748, -6.351, 14.149], [-6.88, -13.355, 14.189], [-8.184, -20.968, 16.227], [-9.74, -10.816, 16.215], [-7.398, -12.027, 16.291], [-8.889, -15.902, 16.143], [-10.536, -19.679, 16.272], [-12.205, -23.462, 16.146], [-11.384, -14.68, 16.161], [-12.967, -18.356, 16.327], [-5.786, -22.206, 16.064], [-13.769, -13.316, 16.201], [-6.519, -17.051, 16.216], [-6.153, -19.61, 16.242], [-7.779, -23.5, 16.191], [-5.354, -10.698, 16.245], [-6.917, -14.545, 16.225], [-8.508, -18.333, 16.302], [-10.185, -22.248, 15.944], [-9.39, -13.487, 16.319], [-10.922, -17.141, 16.196], [-12.627, -20.925, 16.213], [-11.772, -12.035, 16.251], [-13.375, -15.86, 16.142], [-7.342, -19.036, 18.285], [-8.983, -22.842, 18.199], [-6.558, -24.104, 18.251], [-8.138, -13.965, 18.286], [-9.758, -17.756, 18.274], [-11.373, -21.601, 18.195], [-10.568, -12.685, 18.276], [-12.174, -16.485, 18.246], [-13.791, -20.316, 18.256], [-13.006, -11.398, 18.257], [-5.71, -15.222, 18.25], [-6.946, -21.573, 18.218], [-8.566, -11.379, 18.292], [-6.135, -12.692, 18.249], [-7.737, -16.496, 18.255], [-9.359, -20.314, 18.304], [-10.988, -24.141, 18.224], [-10.153, -15.233, 18.215], [-11.76, -19.052, 18.285], [-13.412, -22.845, 18.184], [-12.573, -13.951, 18.238], [-5.331, -17.75, 18.282], [-8.148, -20.942, 20.311], [-9.761, -10.765, 20.311], [-7.342, -12.037, 20.311], [-8.955, -15.854, 20.311], [-10.567, -19.67, 20.311], [-12.18, -23.486, 20.311], [-11.373, -14.581, 20.311], [-12.986, -18.398, 20.311], [-5.73, -22.214, 20.311], [-13.792, -13.309, 20.311], [-6.536, -17.126, 20.311], [-6.133, -19.67, 20.311], [-7.745, -23.486, 20.311], [-5.327, -10.765, 20.311], [-6.939, -14.581, 20.311], [-8.552, -18.398, 20.311], [-10.164, -22.214, 20.311], [-9.358, -13.309, 20.311], [-10.97, -17.126, 20.311], [-12.583, -20.942, 20.311], [-11.776, -12.037, 20.311], [-13.389, -15.854, 20.311], [-7.342, -19.034, 22.331], [-8.955, -22.85, 22.331], [-6.536, -24.122, 22.331], [-8.148, -13.945, 22.331], [-9.761, -17.762, 22.331], [-11.373, -21.578, 22.331], [-10.567, -12.673, 22.331], [-12.18, -16.49, 22.331], [-13.792, -20.306, 22.331], [-12.986, -11.401, 22.331], [-5.73, -15.217, 22.331], [-6.939, -21.578, 22.331], [-8.552, -11.401, 22.331], [-6.133, -12.673, 22.331], [-7.745, -16.49, 22.331], [-9.358, -20.306, 22.331], [-10.97, -24.122, 22.331], [-10.164, -15.218, 22.331], [-11.776, -19.034, 22.331], [-13.389, -22.85, 22.331], [-12.583, -13.945, 22.331], [-5.327, -17.762, 22.331]]}, "structure_relaxed_by_DFT": {"cell_angstrom": [[-8.869, 0.0, 0.0], [0.0, -13.993, 0.0], [0.0, 0.0, 27.831]], "elements": ["Si", "Si", "Si", "Si", "Ni", "Ni", "Ni", "Ni", "Ni", "Ni", "Ni", "Ni", "Ni", "Ni", "Ni", "Ni", "Ni", "Ni", "Ni", "Ni", "Si", "Si", "Si", "Si", "Si", "Si", "Si", "Si", "Ni", "Ni", "Ni", "Ni", "Ni", "Ni", "Ni", "Ni", "Ni", "Ni", "Ni", "Ni", "Ni", "Ni", "Ni", "Ni", "Si", "Si", "Si", "Si", "Si", "Si", "Si", "Si", "Ni", "Ni", "Ni", "Ni", "Ni", "Ni", "Ni", "Ni", "Ni", "Ni", "Ni", "Ni", "Ni", "Ni", "Ni", "Ni", "Si", "Si", "Si", "Si", "Si", "Si", "Si", "Si", "Ni", "Ni", "Ni", "Ni", "Ni", "Ni", "Ni", "Ni", "Ni", "Ni", "Ni", "Ni", "Ni", "Ni", "Ni", "Ni", "Si", "Si", "Si", "Si", "Si", "Si", "Si", "Si", "Ni", "Ni", "Ni", "Ni", "Ni", "Ni", "Ni", "Ni", "Ni", "Ni", "Ni", "Ni", "Ni", "Ni", "Ni", "Ni", "Si", "Si", "Si", "Si", "Al", "Al", "Al", "Al", "Al", "Al", "Al", "Al", "Al", "Al", "Al", "Ni", "Ni", "Ni", "Ni", "Ni", "Ni", "Ni", "Ni", "Ni", "Ni", "Ni", "Al", "Al", "Al", "Al", "Al", "Al", "Al", "Al", "Al", "Al", "Al", "Ni", "Ni", "Ni", "Ni", "Ni", "Ni", "Ni", "Ni", "Ni", "Ni", "Ni", "Al", "Al", "Al", "Al", "Al", "Al", "Al", "Al", "Al", "Al", "Al", "Ni", "Ni", "Ni", "Ni", "Ni", "Ni", "Ni", "Ni", "Ni", "Ni", "Ni", "Al", "Al", "Al", "Al", "Al", "Al", "Al", "Al", "Al", "Al", "Al", "Ni", "Ni", "Ni", "Ni", "Ni", "Ni", "Ni", "Ni", "Ni", "Ni", "Ni"], "positions_angstrom": [[-1.596, -2.66, 5.5], [-1.596, -9.656, 5.5], [-6.028, -0.834, 5.505], [-6.028, -7.83, 5.505], [-3.772, -1.402, 5.677], [-3.772, -8.399, 5.677], [-8.207, -2.094, 5.678], [-8.207, -9.091, 5.678], [-5.788, -3.06, 5.796], [-5.788, -10.057, 5.796], [-1.353, -0.432, 5.795], [-1.353, -7.429, 5.795], [-3.391, -3.896, 6.119], [-3.391, -10.893, 6.119], [-7.825, -6.596, 6.119], [-7.825, -13.593, 6.119], [-5.504, -5.605, 6.186], [-5.504, -12.601, 6.186], [-1.068, -4.884, 6.185], [-1.068, -11.881, 6.185], [-3.207, -6.155, 6.126], [-3.207, -13.152, 6.126], [-7.64, -4.338, 6.125], [-7.64, -11.335, 6.125], [-4.586, -2.676, 7.607], [-4.586, -9.673, 7.607], [-0.152, -0.822, 7.606], [-0.152, -7.818, 7.606], [-2.364, -2.039, 7.647], [-2.364, -9.035, 7.647], [-6.799, -1.458, 7.648], [-6.799, -8.455, 7.648], [-0.03, -3.11, 7.784], [-0.03, -10.106, 7.784], [-4.464, -0.388, 7.783], [-4.464, -7.385, 7.783], [-6.468, -3.942, 8.124], [-6.468, -10.939, 8.124], [-2.033, -6.552, 8.124], [-2.033, -13.548, 8.124], [-8.604, -5.551, 8.273], [-8.604, -12.548, 8.273], [-4.169, -4.944, 8.274], [-4.169, -11.94, 8.274], [-6.369, -6.212, 8.234], [-6.369, -13.209, 8.234], [-1.935, -4.281, 8.233], [-1.935, -11.278, 8.233], [-7.666, -2.701, 9.642], [-7.666, -9.698, 9.642], [-3.232, -0.797, 9.642], [-3.232, -7.794, 9.642], [-5.446, -2.051, 9.647], [-5.446, -9.048, 9.647], [-1.012, -1.447, 9.647], [-1.012, -8.444, 9.647], [-3.131, -3.079, 9.795], [-3.131, -10.076, 9.795], [-7.565, -0.419, 9.795], [-7.565, -7.416, 9.795], [-0.696, -3.898, 10.159], [-0.678, -10.913, 10.124], [-5.118, -6.579, 10.131], [-5.129, -13.587, 10.156], [-2.809, -5.542, 10.286], [-2.819, -12.56, 10.3], [-7.252, -4.924, 10.286], [-7.242, -11.936, 10.301], [-0.578, -6.187, 10.288], [-0.585, -13.203, 10.302], [-5.014, -4.278, 10.314], [-5.011, -11.297, 10.305], [-6.331, -0.817, 11.738], [-6.306, -7.816, 11.708], [-1.901, -2.687, 11.754], [-1.867, -9.681, 11.671], [-4.09, -1.443, 11.699], [-4.079, -8.45, 11.644], [-8.537, -2.057, 11.707], [-8.513, -9.056, 11.683], [-6.204, -3.061, 11.899], [-6.179, -10.074, 11.857], [-1.782, -0.419, 11.864], [-1.778, -7.416, 11.799], [-3.785, -3.871, 12.24], [-3.75, -10.87, 12.18], [-8.189, -6.602, 12.161], [-8.207, -13.608, 12.192], [-1.455, -4.948, 12.284], [-1.43, -11.916, 12.246], [-5.892, -5.547, 12.212], [-5.882, -12.558, 12.292], [-3.679, -6.214, 12.298], [-3.684, -13.214, 12.36], [-8.149, -4.266, 12.325], [-8.094, -11.266, 12.351], [-0.567, -0.732, 13.832], [-0.546, -7.791, 13.726], [-5.006, -2.798, 13.936], [-4.984, -9.787, 13.895], [-7.221, -1.606, 13.854], [-7.153, -8.534, 13.783], [-2.775, -1.965, 13.866], [-2.731, -8.971, 13.72], [-0.47, -3.057, 13.963], [-0.401, -9.989, 13.94], [-4.877, -0.509, 13.956], [-4.8, -7.556, 13.86], [-6.896, -4.128, 14.168], [-6.858, -11.004, 14.204], [-2.43, -6.555, 14.152], [-2.386, -13.435, 14.186], [-4.587, -5.142, 14.22], [-4.523, -12.01, 14.247], [-0.096, -5.604, 14.28], [-0.082, -12.405, 14.258], [-2.422, -4.246, 14.225], [-2.37, -11.169, 14.191], [-6.712, -6.357, 14.183], [-6.832, -13.35, 14.206], [-8.182, -20.973, 16.216], [-9.725, -10.824, 16.211], [-7.387, -12.028, 16.288], [-8.869, -15.912, 16.119], [-10.522, -19.68, 16.268], [-12.197, -23.466, 16.113], [-11.375, -14.681, 16.154], [-12.946, -18.337, 16.314], [-5.778, -22.203, 16.05], [-13.76, -13.307, 16.185], [-6.493, -17.048, 16.212], [-6.133, -19.599, 16.251], [-7.773, -23.492, 16.148], [-5.346, -10.69, 16.237], [-6.911, -14.546, 16.198], [-8.482, -18.345, 16.278], [-10.182, -22.259, 15.881], [-9.371, -13.507, 16.282], [-10.9, -17.128, 16.181], [-12.628, -20.905, 16.181], [-11.758, -12.044, 16.261], [-13.366, -15.848, 16.127], [-7.329, -19.026, 18.266], [-8.978, -22.839, 18.162], [-6.556, -24.098, 18.224], [-8.131, -13.966, 18.258], [-9.744, -17.752, 18.245], [-11.363, -21.599, 18.157], [-10.55, -12.693, 18.247], [-12.163, -16.478, 18.221], [-13.776, -20.315, 18.234], [-13.0, -11.394, 18.238], [-5.698, -15.213, 18.225], [-6.936, -21.57, 18.192], [-8.56, -11.379, 18.278], [-6.128, -12.688, 18.228], [-7.72, -16.484, 18.216], [-9.34, -20.293, 18.29], [-10.985, -24.139, 18.192], [-10.137, -15.246, 18.174], [-11.746, -19.05, 18.265], [-13.407, -22.845, 18.148], [-12.561, -13.937, 18.207], [-5.316, -17.746, 18.256], [-8.144, -20.947, 20.282], [-9.757, -10.77, 20.282], [-7.338, -12.042, 20.282], [-8.951, -15.858, 20.282], [-10.563, -19.675, 20.282], [-12.176, -23.491, 20.282], [-11.369, -14.586, 20.282], [-12.982, -18.403, 20.282], [-5.726, -22.219, 20.282], [-13.788, -13.314, 20.282], [-6.532, -17.131, 20.282], [-6.129, -19.675, 20.282], [-7.741, -23.491, 20.282], [-5.322, -10.77, 20.282], [-6.935, -14.586, 20.282], [-8.548, -18.403, 20.282], [-10.16, -22.219, 20.282], [-9.354, -13.314, 20.282], [-10.966, -17.13, 20.282], [-12.579, -20.947, 20.282], [-11.772, -12.042, 20.282], [-13.385, -15.858, 20.282], [-7.338, -19.039, 22.303], [-8.951, -22.855, 22.303], [-6.532, -24.127, 22.303], [-8.144, -13.95, 22.303], [-9.757, -17.767, 22.303], [-11.369, -21.583, 22.303], [-10.563, -12.678, 22.303], [-12.176, -16.494, 22.303], [-13.788, -20.311, 22.303], [-12.982, -11.406, 22.303], [-5.726, -15.222, 22.303], [-6.935, -21.583, 22.303], [-8.548, -11.406, 22.303], [-6.129, -12.678, 22.303], [-7.741, -16.494, 22.303], [-9.354, -20.311, 22.303], [-10.966, -24.127, 22.303], [-10.16, -15.222, 22.303], [-11.772, -19.039, 22.303], [-13.385, -22.855, 22.303], [-12.579, -13.95, 22.303], [-5.323, -17.767, 22.303]]}, "run_times": ["search of a film's placings with PET-MAD (208 atoms): 103 s on 16 vCPUs (Intel Xeon).", "r²SCAN+rVV10 relaxation of a slab, 5 runs (88 to 208 atoms): 91 to 490 s each on 16 vCPUs (AMD EPYC, Intel Xeon)."]}